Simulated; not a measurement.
{"formula": "Cu3Ga3Te4Se2", "space_group": "C2", "property": "vacancy", "of": {"defect": "Se vacancy", "site": ["Se", "2a", 0, 0.2501, 0], "charge": 0}, "method": {"name": "r²SCAN+rVV10 supercell, relaxed in a fixed cell", "program": "dft", "known_error": "In 25 pure metals the vacancy's energy was 0.3 eV from the measured one on average and up to 1.1 eV off, and five vacancies other than O's in compounds with a gap were 0.2 to 1.1 eV too low; no alloy or metallic compound was checked, and of magnetic compounds only two oxides, whose O vacancies were 0.3 and 0.9 eV too high."}, "notes": ["It is in a supercell of 96 atoms that repeats every 11.7 Å.", "In the compound the chemical potential of Se is at most its element's, and wherever it is lower, the vacancy costs less by as much.", "Only the neutral defect was calculated, though in a crystal with a gap a charged one may cost less.", "An element's sites are numbered in the order in which the structure lists them.", "The values leave out spin–orbit coupling.", "The remaining notes are on the crystal's structure and ground state.", "r²SCAN+rVV10 puts Cu's and Ag's filled d levels too high, so such a compound's gap is typically 0.6 to 1.1 eV too narrow, and can close.", "With spin–orbit coupling a gap in r²SCAN+rVV10 is usually too narrow, so it needn't be nearer the real one than the gap without."], "caution": "The crystal's structure or ground state is in some doubt; see the notes after the results.", "values": {"formation_energy_with_its_atom_put_in_its_element_eV": 2.81, "the_same_with_no_atom_moved_eV": 3.94, "element_as": "trigonal Se (space group P3_121)", "change_of_net_moment_muB": 0.0}, "structure": {"cell": {"a": 35.382, "b": 5.875, "c": 5.86, "beta": 99.27}, "sites": [["Cu", "4c", 0.0363, 0, 0.2854], ["Cu", "4c", 0.1253, 0.5145, 0.3844], ["Cu", "4c", 0.2057, 0.5201, 0.9399], ["Ga", "4c", 0.0385, 0.498, 0.7887], ["Ga", "4c", 0.1246, 0.9961, 0.865], ["Ga", "4c", 0.2066, 0.9907, 0.4686], ["Te", "4c", 0.0812, 0.2501, 0.5629], ["Te", "4c", 0.0811, 0.7529, 0.0913], ["Te", "4c", 0.1663, 0.2633, 0.1652], ["Te", "4c", 0.2499, 0.2538, 0.7637], ["Se", "2a", 0, 0.2501, 0], ["Se", "2b", 0, 0.7478, 0.5], ["Se", "4c", 0.1649, 0.7494, 0.6637]], "relaxed_in": "r²SCAN+rVV10", "starting_structure": "a calculated one from the Materials Project"}, "ground_state": {"method": "r²SCAN+rVV10", "program": "dft", "energy_above_hull_meV_per_atom": 17, "magnetic_order": "none"}, "notes_on_the_results": {"notes": ["Of the sites that DFT relaxed, the cheapest is Se1.", "Relaxing moves the nearest atoms: 2 Cu by 1.11 Å inwards; 2 Ga by 0.43 Å inwards. The distances that shorten by 0.4 Å or more, to under 3.6 Å, are 1 Cu–Cu from 3.88 to 2.41 Å, 2 Cu–Ga from 3.92 to 2.63 Å, 2 Cu–Ga from 4.14 to 2.66 Å and 1 Ga–Ga from 3.96 to 3.43 Å.", "The crystal's gap in r²SCAN+rVV10 is 0.65 eV, and the vacancy leaves 2.0 empty states in it, about 0.2 eV above the valence band. Its filled levels lie in the valence band or near it, so any electrons that it frees lie that low, which doesn't rule out a deep donor.", "A learned potential (PET-OMat) gave DFT its first guesses. It also pushed the atoms around this vacancy to look for other minima, and the lowest that it reached in that way led DFT to the form that counts. Such a search can miss a still lower one. Also relaxed: Se1 from its first guess, at the same energy (its largest move is Cu's 0.66 Å and its shortest new contact is Ga–Ga at 2.78 Å); Se2 from its first guess, 0.08 eV higher (its largest move is Cu's 0.71 Å and its shortest new contact is Ga–Ga at 2.79 Å); Se3 from a pushed guess, 0.09 eV higher (its largest move is Cu's 0.96 Å and its shortest new contact is Cu–Cu at 2.48 Å); Se3 from its first guess, 0.21 eV higher; Se2 from a pushed guess, 0.24 eV higher; Se3 from the undistorted crystal, 0.26 eV higher.", "The remaining notes are on the crystal's structure and ground state.", "The ground state's band edges weren't searched for again with spin–orbit coupling, so its gap with that may be too wide."]}, "run_times": {"this_property": ["The learned potential PET-OMat, relaxations of a supercell with a vacancy (95 atoms, 3 defect positions): 1.8 min on 16 vCPUs (AMD EPYC).", "r²SCAN+rVV10 relaxation in a fixed cell, 10 runs (6 k-points): from 1.7 min (95 atoms, 5 steps) to 2.9 min (95 atoms, 8 steps) on 16 vCPUs (AMD EPYC), summing to 24 min.", "r²SCAN+rVV10 single point, 25 runs (95 atoms): from 78 s (6 k-points) to 3.5 min (6 k-points, spin-polarised) on 16 vCPUs (AMD EPYC), summing to 64 min.", "r²SCAN+rVV10 single point, 2 runs (24 atoms): 73 s (24 k-points) and 3.8 min (72 k-points) on 4 vCPUs (Intel Xeon).", "Together these used 24 vCPU-hours.", "Its runs, timed or not, include those on the perfect crystal, but not any shared ones behind its element's energy."]}}